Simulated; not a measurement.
{"formula": "K2ThS3", "space_group": "C2/m", "property": "band gap", "method": {"name": "HSE06, without phonons or spin–orbit coupling, but for the values that name the coupling", "program": "dft", "known_error": "In our tests on 150 semiconductors to which it gave 1 to 4 eV, HSE06 missed the measured gap by 0.3 eV on average, and was up to about 1 eV too narrow in ionic ones."}, "notes": ["The change that spin–orbit coupling makes to the gap is from HSE06 made self-consistent with it.", "Coordinates of k are in the reciprocal axes of the conventional cell."], "structure": {"cell": {"a": 7.395, "b": 12.785, "c": 7.67, "beta": 108.87}, "sites": [["K", "2a", 0, 0, 0], ["K", "2d", 0, 0.5, 0.5], ["K", "4g", 0, 0.3446, 0], ["Th", "4h", 0, 0.1678, 0.5], ["S", "4i", 0.2036, 0, 0.711], ["S", "8j", 0.2431, 0.1845, 0.2858]], "relaxed_in": "r²SCAN+rVV10", "starting_structure": "a calculated one from the Alexandria database"}, "values": {"band_gap_eV": 3.96, "gap_type": "direct", "valence_top_at": "zone-boundary point k = (0, 1, 0)", "conduction_bottom_at": "zone-boundary point k = (0, 1, 0)", "least_direct_gap_eV": 3.96, "band_gap_with_spin_orbit_eV": 3.92, "gap_type_with_spin_orbit": "indirect, but nearly direct", "least_direct_gap_with_spin_orbit_eV": 3.93}, "ground_state": {"method": "r²SCAN+rVV10", "program": "dft", "energy_above_hull_meV_per_atom": 0, "band_gap_eV": 3.37, "band_gap_with_spin_orbit_eV": 3.34, "magnetic_order": "none"}, "notes_on_the_results": {"notes": ["The valence bands are as high at the zone-boundary point k = (0, 1, 0.5), to within 0.01 eV."]}, "run_times": {"this_property": ["HSE06 single point with band energies, 2 runs (12 atoms): 11 s (18 k-points, bands at 2 k-points) and 22 s (3×3×3 k-mesh, bands at 5 k-points) on 16 vCPUs (AMD EPYC).", "HSE06+SOC single point with band energies (12 atoms, 18 k-points, bands at 2 k-points): 2.1 min on 16 vCPUs (AMD EPYC).", "Together these used 42 vCPU-minutes."]}}